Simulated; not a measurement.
{"formula": "Mn2FeRuN4", "space_group": "P1", "property": "electric field gradients and quadrupole couplings", "method": {"name": "r²SCAN", "program": "dft", "known_error": "In our tests on 74 crystals, none a known magnet or with a U, 83 quadrupole couplings lay typically 10% from the measured ones, but small ones can be far off, and in four salts with nearly degenerate d orbitals Fe's Mössbauer splittings were mostly 1.6 to 3 times too large."}, "notes": ["The gradients are for atoms at rest. Vzz is the tensor's principal value of largest size. A coupling is the size of eQVzz/h, for the isotope's tabulated quadrupole moment Q (Stone, IAEA, INDC(NDS)-0833, 2021). A site's number counts its element's sites in the structure's order.", "The gradients are those of the magnetic state, whose order, uneven filling of the orbitals or slight distortion can give a site a gradient or an asymmetry that the structure's symmetry forbids. Where it makes a site's atoms differ, the largest is given. An NQR line leaves out the hyperfine field of that order, which would split it.", "The remaining notes are on the crystal's structure and ground state.", "r²SCAN can give a metal moments that are too large, or that the real one lacks, and can choose the wrong order."], "caution": "The crystal's structure or ground state is in some doubt; see the notes after the results.", "structure": {"cell": {"a": 4.398, "b": 4.461, "c": 5.403, "alpha": 113.95, "beta": 113.52, "gamma": 90.21}, "sites": [["Mn", "1a", 0, 0, 0], ["Mn", "1a", 0.247, 0.728, 0.505], ["Fe", "1a", 0.4506, 0.4796, 0.9968], ["Ru", "1a", 0.7138, 0.2628, 0.4958], ["N", "1a", 0.096, 0.1021, 0.7243], ["N", "1a", 0.3555, 0.8651, 0.2527], ["N", "1a", 0.6181, 0.6306, 0.7828], ["N", "1a", 0.8512, 0.3673, 0.2407]], "relaxed_in": "r²SCAN", "starting_structure": "a calculated one from the Open Quantum Materials Database"}, "values": {"sites": {"Mn1": {"Vzz_1e21_V_per_m2": -2.45, "asymmetry": 0.42, "Vzz_axis": "at 17° to its shortest bond (to N)", "isotope": "55Mn", "quadrupole_coupling_size_MHz": 19.5, "highest_NQR_line_MHz": 5.67}, "Mn2": {"Vzz_1e21_V_per_m2": -2.59, "asymmetry": 0.19, "Vzz_axis": "towards a neighbouring N", "isotope": "55Mn", "quadrupole_coupling_size_MHz": 20.7, "highest_NQR_line_MHz": 6.17}, "Fe": {"Vzz_1e21_V_per_m2": -4.16, "asymmetry": 0.5}, "Ru": {"Vzz_1e21_V_per_m2": -4.04, "asymmetry": 0.56, "isotope": "101Ru", "quadrupole_coupling_size_MHz": 44.9, "highest_NQR_line_MHz": 12.8}, "N1": {"Vzz_1e21_V_per_m2": 1.52, "asymmetry": 0.19, "isotope": "14N", "quadrupole_coupling_size_MHz": 0.751, "highest_NQR_line_MHz": 0.598}, "N2": {"Vzz_1e21_V_per_m2": 1.36, "asymmetry": 0.63, "isotope": "14N", "quadrupole_coupling_size_MHz": 0.671, "highest_NQR_line_MHz": 0.609}, "N3": {"Vzz_1e21_V_per_m2": 1.61, "asymmetry": 0.4, "isotope": "14N", "quadrupole_coupling_size_MHz": 0.798, "highest_NQR_line_MHz": 0.679}, "N4": {"Vzz_1e21_V_per_m2": -1.23, "asymmetry": 0.47, "isotope": "14N", "quadrupole_coupling_size_MHz": 0.61, "highest_NQR_line_MHz": 0.529}}}, "ground_state": {"method": "r²SCAN", "program": "dft", "energy_above_hull_meV_per_atom": 166, "magnetic_order": "antiferromagnetic"}, "notes_on_the_results": {"notes": ["By Löwdin's projections, Mn1's d orbitals hold 5.42 electrons, and dxy + dx²−y² − (dxz + dyz)/2 − dz² is −0.03, with z along the axis of Vzz; Mn2's d orbitals hold 5.42 electrons, and dxy + dx²−y² − (dxz + dyz)/2 − dz² is −0.03, with z along the axis of Vzz. These counts move charge from anions to cations, so they compare only between sites with like neighbours, and to about 0.03 electron. A positive imbalance makes Vzz more positive, but uneven p orbitals, which aren't counted, often outweigh it.", "At Fe, Ru, N1, N2, N3 and N4, a coarser mesh of k-points may change the gradient by up to a quarter, or by 0.04 × 10²¹ V/m² where it is small.", "The remaining notes are on the crystal's structure and ground state.", "The crystal's relaxation began in space group I-4 with 8 atoms in the primitive cell, and didn't keep that symmetry.", "Against the structure on which the magnetic orders were first compared, the lowest one's relaxation strains the crystal by up to 2.1% and shifts atoms by up to 0.15 Å."]}, "run_times": {"this_property": ["r²SCAN single point with electric field gradients, 2 runs (16 atoms, spin-polarised): 3.8 min (528 k-points) and 4.8 min (1,120 k-points) on 16 vCPUs (Intel Xeon).", "r²SCAN single point (16 atoms, 512 k-points, spin-polarised): 3.0 min on 16 vCPUs (Intel Xeon).", "Together these used 3.1 vCPU-hours."]}}